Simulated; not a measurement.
{"formula": "CoPdPt14", "space_group": "Amm2", "property": "magnetic ground state among collinear orders", "method": {"name": "r²SCAN", "program": "dft", "known_error": "On metals of V to Ni other than oxides and halides in our tests, it told rightly whether a magnet has a net moment or is an antiferromagnet in 82 of 96, made strong magnets' net moments 14% too large on average, and gave moments to 13 of 22 that have no magnetic order. Its competing phases and elements may have used any of our builds. Put on one zero, their energies agreed within 0.13 meV per atom in nine of ten, but about one magnetic run in fifty ended in another state."}, "notes": ["The moments are spins alone, and a site's is that within a sphere whose radius is about 0.4 of its atom's shortest bond.", "A label such as Pt2 counts that element's sites, in the structure's order.", "The values with spin–orbit coupling rest on a further run, with no atom moved and the spins started along c. All the others leave it out.", "r²SCAN puts the magnetic metals Cr, Fe and Co too low in energy beside many of their compounds, so one that has been made can seem unstable, most of all where that element is among its competing phases.", "Plain r²SCAN's moments in the antiferromagnetic metals that we tested were about right where the measured ones are large, but 1 to 2 μB too high where those are about 2 μB or less. Plain r²SCAN also gives moments, small or large, to many metals that have no magnetic order."], "caution": "Some of these results are doubtful; see the notes after them.", "values": {"magnetic_order": "antiferromagnetic", "kind_of_order_is_decided_in_this_method": true, "net_moment_μB_per_formula_unit": 0.0, "site_moments_μB": {"Co": [2.39, -2.39], "Pd": [0.05, -0.05], "Pt2": [0.05, -0.05], "Pt3": [0.05, -0.05], "Pt7": [0.06, -0.06]}, "with_spin_orbit": {"sizes_of_spin_moments_μB": {"Co": 2.37}}, "without_it_on_the_same_k_points": {"sizes_of_spin_moments_μB": {"Co": 2.38}}, "list_of_orders": [{"order": "parallel spins", "energy_meV_per_magnetic_atom": 0}, {"order": "the ground state's order (spins opposed in 2/3 of the Co–Co pairs at 5.52 Å and none at 9.18 Å)", "energy_meV_per_magnetic_atom": 1.7}, {"order": "spins opposed in 2/3 of the Co–Co pairs at 5.52 Å and all at 9.18 Å", "energy_meV_per_magnetic_atom": 31}, {"order": "spins opposed in 2/3 of the Co–Co pairs at 5.52 Å and half at 9.18 Å", "energy_meV_per_magnetic_atom": 33}]}, "structure": {"cell": {"a": 9.215, "b": 5.501, "c": 9.549}, "sites": [["Co", "2a", 0, 0, 0], ["Pd", "2a", 0, 0, 0.4944], ["Pt", "2b", 0.5, 0, 0.1666], ["Pt", "2b", 0.5, 0, 0.6686], ["Pt", "4c", 0.2439, 0, 0.8315], ["Pt", "4c", 0.2491, 0, 0.3306], ["Pt", "4d", 0, 0.2492, 0.2455], ["Pt", "4e", 0.5, 0.25, 0.9178], ["Pt", "8f", 0.2441, 0.2481, 0.0798]], "relaxed_in": "r²SCAN", "starting_structure": "a calculated one from the Alexandria database"}, "ground_state": {"method": "r²SCAN", "program": "dft", "energy_above_hull_meV_per_atom": 48}, "notes_on_the_results": {"notes": ["By their coarse meshes of k-points, the list's energies can be several meV off.", "Spins are opposed in 2/3 of the Co–Co pairs at 5.51 Å. The spins form alternating (001) layers, 4.8 Å apart.", "This is the lowest state found from nine collinear starts. The list's distances and energies, per Co, are from rougher runs with fewer k-points, on the structure relaxed from parallel spins. With the two compared states relaxed and with the full k-points, this state lies 9.6 meV per Co below parallel spins. The list leaves out further states, from +38 up.", "This order ends lower than in the list, after a relaxation that shifts atoms by up to 0.05 Å."]}}